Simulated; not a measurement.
{"formula": "BiMnO3", "space_group": "C2/c", "property": "the optical frequencies, with the atoms that move in each", "method": {"name": "lattice dynamics at Γ, starting from the crystal as relaxed in vdW-DF-cx", "program": "VASP 6.6.1", "run_in": "vdW-DF-cx", "as_run": ["VASP calculated the vibrations at Γ from displacements in vdW-DF-cx, for the relaxed crystal, in its magnetic order."], "in_general": "The harmonic frequencies at the zone centre of the primitive cell are calculated in the ground state's own method and magnetic order, for a metal or an insulator. They leave out the longitudinal shift, anharmonicity and the rest of the zone, so they can't show that a crystal is stable. Against 15 or more crystals' measurements, r²SCAN's and HSE06's highest frequency was typically 2 or 3% off, more if soft. Our DFT code gives the force constants, or VASP the forces on displaced atoms, from which our own scripts take them. The scripts impose the crystal's symmetry and the acoustic sum rule, and find the modes.", "caveats": ["The ground state's runs didn't search the filling of the open d or f shell, so a state of lower energy, perhaps with a gap, may have been missed."]}, "notes": ["VASP calculated the vibrations at Γ from displacements in vdW-DF-cx, for the relaxed crystal, in its magnetic order."], "structure": {"cell": {"a": 9.51, "b": 5.507, "c": 9.644, "beta": 108.58}, "sites": [["Bi", "8f", 0.1326, 0.2196, 0.6274], ["Mn", "4c", 0.25, 0.25, 0], ["Mn", "4e", 0, 0.236, 0.25], ["O", "8f", 0.0881, 0.1959, 0.0858], ["O", "8f", 0.1534, 0.4646, 0.3724], ["O", "8f", 0.1471, 0.0315, 0.8424]], "relaxed_in": "vdW-DF-cx", "starting_structure": "a calculated one from the Materials Project"}, "values": {"lowest_optical_vibration_at_Γ_in_cm⁻¹": 46, "highest_vibration_at_Γ_without_the_longitudinal_shift_in_cm⁻¹": 528}, "notes_on_the_results": {"notes": ["Optical vibrations at Γ in cm⁻¹, each with the element that has the largest share of its kinetic energy: 46 (79% Bi), 56 (72% Bi), 64 (85% Bi), 64 (84% Bi), 75 (53% Bi), 81 (56% O), 83 (85% Bi), 85 (62% Bi), 90 (94% Bi), 92 (92% Bi), 96 (95% Bi), 116 (69% O), 135 (39% Bi), 174 (57% O), 178 (55% O), 183 (75% O), 210 (47% O), 213 (57% O), 220 (55% O), 241 (61% Mn), 248 (80% O), 249 (94% O), 250 (82% O), 254 (82% O), 264 (50% O), 267 (91% O), 277 (81% O), 288 (53% O), 288 (60% Mn), 295 (50% O), 296 (56% Mn), 318 (58% O), 319 (59% Mn), 321 (80% O), 329 (77% O), 329 (76% Mn), 330 (94% O), 333 (95% O), 338 (55% Mn), 341 (52% O), 351 (93% O), 359 (88% O), 367 (90% O), 380 (92% O), 407 (88% O), 407 (99% O), 415 (84% O), 422 (95% O), 439 (85% O), 441 (95% O), 463 (99% O), 479 (92% O), 493 (98% O), 498 (97% O), 506 (96% O), 523 (91% O), 528 (87% O).", "Each element's frequency in cm⁻¹, if one of its atoms moved in every primitive cell, all in step, with the other atoms held, as a root mean square over sites and directions: Bi 104, Mn 285 and O 350. The root mean square of all the frequencies at Γ, with the three acoustic ones as zero, is 303 cm⁻¹."]}, "run_times": {"this_calculation": ["VASP, vdW-DF-cx single point (80 atoms, 48 k-points, spin-polarised): 2.2 h on 32 vCPUs (AMD EPYC).", "VASP, vdW-DF-cx forces in one displaced cell for Γ phonons, 30 runs (20 atoms, 405 k-points, spin-polarised): 58 min to 3.0 h each on 16 vCPUs, summing to 40 h.", "Together these used 702 vCPU-hours."]}}